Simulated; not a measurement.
{"formula": "Y2(SeO3)3", "space_group": "P-1", "property": "spin–orbit splittings at the band edges", "method": {"name": "r²SCAN with spin–orbit coupling", "program": "dft", "known_error": "In our tests on 11 semiconductors with no atom heavier than tellurium, r²SCAN's split-off energies were typically 5% under the measured ones (in Carrier and Wei, arXiv:cond-mat/0403409), while its gaps are usually too narrow, and its spin splittings have had only one test against measurement (Sakano et al., arXiv:1205.3005)."}, "notes": ["The bands, and so the gap, were made self-consistent with spin–orbit coupling, with no atom moved.", "The crystal has an inversion, which with time reversal keeps every level twofold, so no band's spins are split.", "Coordinates of k are in the reciprocal axes of the conventional cell.", "The remaining notes are on the crystal's structure and ground state.", "The gap in r²SCAN is typically 20 to 30% too narrow, by our tests."], "caution": "The crystal's structure or ground state is in some doubt; see the notes after the results.", "values": {"r²SCAN_gap_without_the_coupling_eV": 4.52, "r²SCAN_gap_with_the_coupling_eV": 4.52, "valence_top_at": "near k = (0.17, 0.08, −0.25)", "conduction_bottom_at": "zone-boundary point k = (0, 0, 0.5)", "valence_spin_splitting_meV": 0, "valence_spin_splitting_coefficient_α_eV_Å": 0, "conduction_spin_splitting_meV": 0, "conduction_spin_splitting_coefficient_α_eV_Å": 0}, "structure": {"cell": {"a": 7.026, "b": 8.078, "c": 8.993, "alpha": 71.35, "beta": 70, "gamma": 66.05}, "sites": [["Y", "2i", 0.1656, 0.2721, 0.4102], ["Y", "2i", 0.2408, 0.7372, 0.798], ["Se", "2i", 0.0739, 0.2245, 0.8014], ["Se", "2i", 0.3529, 0.2501, 0.0345], ["Se", "2i", 0.3876, 0.7605, 0.4129], ["O", "2i", 0.0167, 0.5945, 0.3495], ["O", "2i", 0.0941, 0.2874, 0.15], ["O", "2i", 0.1395, 0.0585, 0.6946], ["O", "2i", 0.1474, 0.7931, 0.0534], ["O", "2i", 0.1575, 0.7496, 0.5605], ["O", "2i", 0.33, 0.4354, 0.8826], ["O", "2i", 0.3433, 0.9867, 0.3459], ["O", "2i", 0.4335, 0.3058, 0.1662], ["O", "2i", 0.4664, 0.2926, 0.448]], "relaxed_in": "r²SCAN", "starting_structure": "a guess, made by putting other elements into another crystal's structure, and relaxing or resizing it with learned potentials"}, "ground_state": {"method": "r²SCAN", "program": "dft", "energy_above_hull_meV_per_atom": 0, "magnetic_order": "none"}, "notes_on_the_results": {"notes": ["Without the coupling, neither edge is a threefold level that lies clear of the other bands, so no split-off energy is given.", "The remaining notes are on the crystal's structure and ground state.", "Learned potentials relaxed some other structures of this formula and put them higher, and DFT didn't calculate them, so one may still be lower."]}, "run_times": {"this_property": ["r²SCAN+SOC single point with band energies (28 atoms, 24 k-points, with a search for the band edges over many further k-points): 46 s on 16 vCPUs (AMD EPYC)."]}}